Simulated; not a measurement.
{"formula": "K2PbVCl6", "space_group": "P-1", "property": "relaxed structure and formation energy", "method": {"name": "r²SCAN+U+rVV10 (U = 1 eV on V)", "program": "dft", "known_error": "On oxides and halides with a U in our tests, it missed measured formation enthalpies by 0.03 eV per atom and volumes by 2% on average. Its competing phases and elements may have used any of our builds. Put on one zero, their energies agreed within 0.13 meV per atom in nine of ten, but about one magnetic run in fifty ended in another state."}, "notes": ["A learned potential took the relaxation's first steps, and DFT finished it. No distortion of lower symmetry was looked for, except any that an order of spins or orbitals brings, so the crystal may be unstable against one.", "The values with spin–orbit coupling rest on a further run, with no atom moved and the spins started along c. All the others leave it out. In our tests on four compounds of Pb, formation energies lay 0.12 eV per atom below measured enthalpies on average without the coupling, and 0.03 below with it.", "The hull is built from a list of measured and predicted phases of these elements, in the same method. Most of those were relaxed by a learned potential and then loosely by DFT, which in a few left the potential's cell as it was.", "The energies of the metals with a U, and of O₂, F₂ and Cl₂, each have a shift that is fitted to measured formation enthalpies.", "A label such as Cl1 counts that element's sites, in the structure's order.", "The formation energy is relative to bcc K, fcc Pb, V's fitted energy and Cl₂'s fitted energy.", "Our list of phases has no other structure of this formula, so none was compared.", "Its gap is called direct or indirect in the zone of the magnetic cell, which is twice as large as the crystal's primitive cell and folds its bands.", "In our tests on five chlorides and bromides, the gap in r²SCAN with a U was up to 1.5 eV too narrow.", "With spin–orbit coupling a gap in r²SCAN+U+rVV10 is usually too narrow, so it needn't be nearer the real one than the gap without.", "r²SCAN+U+rVV10 can choose the wrong magnetic order, or give one to a crystal that really has none."], "caution": "Some of these results are doubtful; see the notes after them.", "structure": {"cell": {"a": 7.16, "b": 7.231, "c": 7.327, "alpha": 90.58, "beta": 118.34, "gamma": 119.2}, "sites": [["K", "2i", 0.4952, 0.2552, 0.7267], ["Pb", "1a", 0, 0, 0], ["V", "1g", 0, 0.5, 0.5], ["Cl", "2i", 0.0206, 0.8087, 0.3422], ["Cl", "2i", 0.0804, 0.7062, 0.8333], ["Cl", "2i", 0.4699, 0.6807, 0.6852]], "relaxed_in": "r²SCAN+U+rVV10 (U = 1 eV on V)", "before_relaxation": {"source": "a calculated one from the Alexandria database", "space_group": "P-1", "cell": {"a": 7.26, "b": 7.343, "c": 7.418, "alpha": 90.6, "beta": 118.83, "gamma": 119.15}, "sites": [["K", "2i", 0.4906, 0.2537, 0.7261], ["Pb", "1a", 0, 0, 0], ["V", "1g", 0, 0.5, 0.5], ["Cl", "2i", 0.019, 0.8003, 0.338], ["Cl", "2i", 0.086, 0.7133, 0.8286], ["Cl", "2i", 0.4654, 0.6778, 0.6817]]}}, "values": {"formation_energy_eV_per_atom": -1.773, "energy_above_hull_meV_per_atom": 47, "band_gap_eV": 2.75, "gap_is_direct": false, "least_direct_gap_eV": 2.83, "density_g_per_cm3": 3.3, "volume_Å3_per_atom": 27.66, "magnetic_order": "antiferromagnetic", "kind_of_order_is_decided_in_this_method": false, "net_moment_μB_per_formula_unit": 0.0, "formation_energy_with_spin_orbit_eV_per_atom": -1.742, "band_gap_with_spin_orbit_eV": 2.09, "dimensions_of_bonding": 3, "is_polar": false, "nearest_neighbours_Å": {"V–Cl": 2.49, "Pb–Cl": 2.84, "K–Cl": 3.09}, "neighbours": {"K": "6 Cl at 3.09 to 3.51 Å [3 more Cl at 3.96 to 4.07 Å]", "Pb": "6 Cl (2 at 2.84 and 4 at 2.85 Å) [PbCl₆ octahedron, angles 84 to 96°]", "V": "6 Cl (2 at 2.49 and 4 at 2.50 Å) [VCl₆ octahedron]", "Cl1": "1 V at 2.50 Å, 1 Pb at 2.85 Å and 2 K at 3.15 and 3.27 Å", "Cl2": "1 V at 2.50 Å, 1 Pb at 2.85 Å and 2 K at 3.09 and 3.51 Å", "Cl3": "1 V at 2.49 Å, 1 Pb at 2.84 Å and 2 K at 3.16 and 3.18 Å"}, "lowest_mixture_of_other_formulas": [{"formula": "KVCl3", "space_group": "Pnma", "share_of_atoms": 0.417, "formation_energy_eV_per_atom": -1.897, "structure_is_by_analogy": true}, {"formula": "KPb2Cl5", "space_group": "P2_1/c", "share_of_atoms": 0.4, "formation_energy_eV_per_atom": -1.618, "structure_is_from": "the Materials Project"}, {"formula": "K4VCl6", "space_group": "R-3c", "share_of_atoms": 0.183, "formation_energy_eV_per_atom": -2.089, "structure_is_by_analogy": true}], "energy_above_that_mixture_meV_per_atom": 47}, "notes_on_the_results": {"notes": ["Through its 6 Cl, Pb shares corners with 6 V. Through its 6 Cl, V shares corners with 6 Pb. That count leaves out K.", "The magnetic order is undecided, since the lowest states are too close to rank with confidence. The spins lie 7.2 Å or more apart and hardly couple, so they would be paramagnetic at all but the lowest temperatures.", "The gap depends on the order: in r²SCAN+U+rVV10 and on the same k-points, another state, with a net moment of 3.0 μB per formula unit, has a gap that is 0.19 eV narrower.", "Occupations of the d shells' natural orbitals, out of 1 for each spin, with U = 1 eV on V: V, majority 0.99 × 3, 0.15 × 2 and minority 0.12 × 2, 0.03 × 3."]}, "run_times": {"relaxation_and_ground_state": ["The learned potential PET-OMat, first guess at the structure, which DFT may not use (10 atoms): 9 s on 4 vCPUs (Intel Xeon).", "r²SCAN+U+rVV10 single point, 11 runs (spin-polarised): from 4 s (20 atoms, 12 k-points, light settings) to 30 s (10 atoms, 144 k-points) on 16 vCPUs, summing to 1.9 min.", "r²SCAN+U+rVV10 single point, 5 runs (10 atoms, light settings): from 16 s (3×3×3 k-mesh) to 20 s (3×3×3 k-mesh, spin-polarised) on 4 vCPUs (Intel Xeon), summing to 90 s.", "r²SCAN+U+rVV10 relaxation (10 atoms, 36 k-points, spin-polarised, 6 steps): 19 s on 16 vCPUs (Intel Xeon).", "r²SCAN+U+rVV10 single point with band energies, 3 runs (20 atoms, spin-polarised): from 22 s (12 k-points, bands at 12 k-points) to 71 s (72 k-points, bands at 89 k-points) on 16 vCPUs (Intel Xeon), summing to 2.6 min.", "r²SCAN+U+rVV10+SOC single point with band energies, 2 runs (20 atoms, 12 k-points): 38 s (bands at 12 k-points) and 72 s (with a search for the band edges over many further k-points) on 16 vCPUs (Intel Xeon).", "Together these used 1.9 vCPU-hours."]}}